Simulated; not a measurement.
{"material": "Au(111) on Mo₂C(110) (ζ-Fe₂N structure)", "family": "metal films on conducting carbides and nitrides", "design": {"metal": "Au(111)", "substrate": "Mo2C(110)"}, "interface": "Au(111) on Mo₂C(110) (ζ-Fe₂N structure)", "metal_structure": "fcc", "model": "A clean film on a clean face, at 0 K. It is strained to a common cell with at least six of its atoms to a layer, and never to a smaller one or a multiple of that, even where the two lattices match, so it usually meets the face at many different sites. The work of adhesion is the work to part them, or twice the metal's surface energy if that is less. The contact angle follows from it by the Young–Dupré equation.", "method": "r²SCAN+rVV10 with PAW at 450 eV, in the DFT code. The learned potential PET-MAD searched for the face's reconstruction and the film's placing, and DFT relaxed the lowest that it found, with the ceramic's lower half held and the film's outer layers rigid. There is no dipole correction. Each material's crystal and surface energy, and an insulator's band edges, were calculated once beforehand, and aren't among this design's timed runs.", "check_against_measurements": {"summary": "The work of adhesion was compared with published wetting, mostly read at second hand (Samsonov 1980, Xiao 1996, Nicholas 1998, Frage 2002, and others). Nearly all is of liquid drops, whose works were divided by 0.78, the median ratio of the liquids' measured tensions to the calculated surface energies. Only six pairs on these crystals were scored, too few for a verdict. Changes between Ag, Cu, Co and Ni on TiN were 0.89 J/m² off, against 1.68 for predicting none. The one change of substrate was 2.7 J/m² off, against a single doubtful angle for Co on ZrN, so the least change is supported only for a change of metal. On TiN and TiC, Ag, Cu, Co and Sn came out 0.5 to 1.2 J/m² too high. Pairs that reacted in the laboratory or were disputed were left out, though some are allowed here, such as Co on TiC. The angle was not scored, and the height is unchecked. Those six are all on the rock salt structure. Two that were found later, Cu on Mo₂C and Ag on Ti₂SnC, were missed by 0.1 and 0.2 J/m². The second was calculated to wet fully, so its value is just twice silver's surface energy. The other structures are unchecked, as are films of Sb, Bi and compounds.", "properties": {"work of adhesion": {"bar": "missed, with an error in a change of 1.30 J/m² where at most 0.45 was allowed, on 4 independent changes where 8 were needed", "least_change_taken_as_resolved": "1.5 J/m²"}}}, "work_of_adhesion_J_per_m2": 2.45, "work_to_part_J_per_m2": 3.11, "work_to_part_before_sides_relax_J_per_m2": 3.71, "work_to_part_by_PET_MAD_J_per_m2": 2.28, "given_back_as_sides_relax_J_per_m2": {"film": 0.35, "ceramic": 0.24}, "contact_angle_degrees": 0, "metal_surface_energy_J_per_m2": 1.22, "ceramic_surface_energy_mean_of_both_faces_J_per_m2": 3.33, "first_layer_above_highest_ceramic_atom_angstrom": 1.98, "first_layer_to_nearest_ceramic_atom": {"Au–Mo": {"least_angstrom": 2.63, "mean_angstrom": 2.76, "film_atoms": 11, "film_atoms_near_the_least": 10, "near_means_within_angstrom": 0.35}, "Au–C": {"least_angstrom": 2.51, "mean_angstrom": 3.32, "film_atoms": 11, "film_atoms_near_the_least": 2, "near_means_within_angstrom": 0.35}}, "in_the_top_angstrom_of_a_cell_of_the_bare_face": "4 Mo and 2 C", "area_angstrom2": 79.7, "film_principal_strains": [0.0241, -0.0285], "angle_as_laid_between_film_shortest_in_plane_bond_and_face_shortest_repeat_degrees": 13.8, "k_mesh": [3, 3, 1], "crystals": ["Mo₂C is indexed in Pbcn, with a = 4.718 Å, b = 6.040 Å, c = 5.197 Å, as DFT relaxed it. It started from the Materials Project's entry mp-1552, which PET-MAD relaxed first."], "structure_relaxed_by_PET_MAD": {"cell_angstrom": [[-7.664, 0.0, 0.0], [0.0, -10.395, 0.0], [0.0, 0.0, 30.37]], "elements": ["Mo", "Mo", "Mo", "Mo", "Mo", "Mo", "Mo", "Mo", "C", "C", "C", "C", "C", "C", "C", "C", "Mo", "Mo", "Mo", "Mo", "Mo", "Mo", "Mo", "Mo", "Mo", "Mo", "Mo", "Mo", "Mo", "Mo", "Mo", "Mo", "C", "C", "C", "C", "C", "C", "C", "C", "Mo", "Mo", "Mo", "Mo", "Mo", "Mo", "Mo", "Mo", "Mo", "Mo", "Mo", "Mo", "Mo", "Mo", "Mo", "Mo", "C", "C", "C", "C", "C", "C", "C", "C", "Mo", "Mo", "Mo", "Mo", "Mo", "Mo", "Mo", "Mo", "Au", "Au", "Au", "Au", "Au", "Au", "Au", "Au", "Au", "Au", "Au", "Au", "Au", "Au", "Au", "Au", "Au", "Au", "Au", "Au", "Au", "Au", "Au", "Au", "Au", "Au", "Au", "Au", "Au", "Au", "Au", "Au", "Au", "Au", "Au", "Au", "Au", "Au", "Au", "Au", "Au", "Au", "Au", "Au"], "positions_angstrom": [[-3.366, -2.988, 5.5], [-3.366, -8.186, 5.5], [-7.199, -4.809, 5.5], [-7.199, -10.007, 5.5], [-0.824, -2.085, 6.356], [-0.824, -7.283, 6.356], [-4.656, -0.514, 6.356], [-4.656, -5.712, 6.356], [-2.696, -1.188, 5.951], [-2.696, -6.386, 5.951], [-6.528, -1.41, 5.952], [-6.528, -6.607, 5.952], [-0.053, -3.892, 7.166], [-0.053, -9.089, 7.166], [-3.885, -3.905, 7.166], [-3.885, -9.102, 7.166], [-1.97, -4.823, 7.127], [-1.97, -10.02, 7.127], [-5.802, -2.974, 7.127], [-5.802, -8.171, 7.127], [-6.932, -0.432, 8.102], [-6.932, -5.63, 8.102], [-3.101, -2.167, 8.102], [-3.101, -7.365, 8.102], [-0.57, -2.992, 8.992], [-0.57, -8.189, 8.992], [-4.404, -4.805, 8.992], [-4.404, -10.002, 8.992], [-5.556, -2.185, 9.909], [-5.556, -7.382, 9.909], [-1.724, -0.414, 9.909], [-1.724, -5.612, 9.909], [-7.485, -1.299, 9.95], [-7.485, -6.497, 9.95], [-3.652, -1.299, 9.95], [-3.652, -6.497, 9.95], [-4.81, -3.903, 10.854], [-4.817, -9.097, 10.851], [-0.98, -3.896, 10.856], [-0.988, -9.096, 10.855], [-6.735, -4.793, 10.894], [-6.74, -9.995, 10.915], [-2.904, -2.998, 10.905], [-2.908, -8.194, 10.912], [-4.071, -0.394, 11.813], [-4.064, -5.598, 11.826], [-0.236, -2.198, 11.816], [-0.241, -7.404, 11.814], [-5.287, -3.018, 12.711], [-5.296, -8.201, 12.71], [-1.48, -4.774, 12.713], [-1.489, -9.992, 12.711], [-6.457, -0.357, 13.636], [-6.449, -5.572, 13.641], [-2.621, -2.225, 13.654], [-2.626, -7.398, 13.662], [-4.541, -1.282, 13.683], [-4.531, -6.48, 13.716], [-0.694, -1.318, 13.693], [-0.708, -6.512, 13.661], [-1.886, -3.822, 14.683], [-1.897, -9.034, 14.662], [-5.701, -3.957, 14.648], [-5.719, -9.162, 14.669], [-7.591, -3.074, 14.595], [-7.611, -8.29, 14.525], [-3.742, -4.714, 14.587], [-3.777, -9.92, 14.54], [-1.226, -0.357, 15.416], [-1.026, -5.477, 15.391], [-5.004, -2.263, 15.415], [-5.213, -7.397, 15.42], [-8.901, -2.299, 17.46], [-13.94, -1.234, 17.569], [-11.058, -0.528, 17.241], [-9.604, -5.243, 17.876], [-6.863, -4.146, 17.356], [-11.655, -3.315, 17.663], [-10.3, -7.776, 16.612], [-7.354, -7.028, 17.286], [-12.312, -6.025, 17.68], [-8.272, -9.612, 17.768], [-12.873, -8.92, 17.766], [-10.532, -1.966, 19.982], [-7.785, -1.016, 20.048], [-12.638, -0.156, 20.06], [-11.247, -4.802, 20.151], [-8.44, -3.846, 20.046], [-13.371, -2.942, 20.003], [-11.908, -7.63, 20.096], [-9.125, -6.802, 20.091], [-14.061, -5.753, 19.979], [-9.92, -9.562, 20.01], [-7.005, -8.575, 20.074], [-12.184, -1.694, 22.503], [-9.396, -0.749, 22.503], [-6.609, 0.196, 22.503], [-12.88, -4.529, 22.503], [-10.093, -3.584, 22.503], [-7.306, -2.639, 22.503], [-13.577, -7.364, 22.503], [-10.79, -6.419, 22.503], [-8.003, -5.474, 22.503], [-11.487, -9.254, 22.503], [-8.7, -8.309, 22.503], [-8.932, -2.324, 24.87], [-13.809, -1.379, 24.87], [-11.022, -0.434, 24.87], [-9.629, -5.159, 24.87], [-6.842, -4.214, 24.87], [-11.719, -3.269, 24.87], [-10.326, -7.994, 24.87], [-7.538, -7.049, 24.87], [-12.416, -6.104, 24.87], [-8.235, -9.884, 24.87], [-13.112, -8.939, 24.87]]}, "structure_relaxed_by_DFT": {"cell_angstrom": [[-7.664, 0.0, 0.0], [0.0, -10.395, 0.0], [0.0, 0.0, 30.37]], "elements": ["Mo", "Mo", "Mo", "Mo", "Mo", "Mo", "Mo", "Mo", "C", "C", "C", "C", "C", "C", "C", "C", "Mo", "Mo", "Mo", "Mo", "Mo", "Mo", "Mo", "Mo", "Mo", "Mo", "Mo", "Mo", "Mo", "Mo", "Mo", "Mo", "C", "C", "C", "C", "C", "C", "C", "C", "Mo", "Mo", "Mo", "Mo", "Mo", "Mo", "Mo", "Mo", "Mo", "Mo", "Mo", "Mo", "Mo", "Mo", "Mo", "Mo", "C", "C", "C", "C", "C", "C", "C", "C", "Mo", "Mo", "Mo", "Mo", "Mo", "Mo", "Mo", "Mo", "Au", "Au", "Au", "Au", "Au", "Au", "Au", "Au", "Au", "Au", "Au", "Au", "Au", "Au", "Au", "Au", "Au", "Au", "Au", "Au", "Au", "Au", "Au", "Au", "Au", "Au", "Au", "Au", "Au", "Au", "Au", "Au", "Au", "Au", "Au", "Au", "Au", "Au", "Au", "Au", "Au", "Au", "Au", "Au"], "positions_angstrom": [[-3.366, -2.988, 5.5], [-3.366, -8.186, 5.5], [-7.199, -4.809, 5.5], [-7.199, -10.007, 5.5], [-0.824, -2.085, 6.356], [-0.824, -7.283, 6.356], [-4.656, -0.514, 6.356], [-4.656, -5.712, 6.356], [-2.696, -1.188, 5.951], [-2.696, -6.386, 5.951], [-6.528, -1.41, 5.952], [-6.528, -6.607, 5.952], [-0.053, -3.892, 7.166], [-0.053, -9.089, 7.166], [-3.885, -3.905, 7.166], [-3.885, -9.102, 7.166], [-1.97, -4.823, 7.127], [-1.97, -10.02, 7.127], [-5.802, -2.974, 7.127], [-5.802, -8.171, 7.127], [-6.932, -0.432, 8.102], [-6.932, -5.63, 8.102], [-3.101, -2.167, 8.102], [-3.101, -7.365, 8.102], [-0.57, -2.992, 8.992], [-0.57, -8.189, 8.992], [-4.404, -4.805, 8.992], [-4.404, -10.002, 8.992], [-5.556, -2.185, 9.909], [-5.556, -7.382, 9.909], [-1.724, -0.414, 9.909], [-1.724, -5.612, 9.909], [-7.485, -1.299, 9.95], [-7.485, -6.497, 9.95], [-3.652, -1.299, 9.95], [-3.652, -6.497, 9.95], [-4.808, -3.908, 10.866], [-4.81, -9.1, 10.866], [-0.977, -3.891, 10.868], [-0.979, -9.089, 10.869], [-6.741, -4.778, 10.889], [-6.746, -9.975, 10.89], [-2.909, -3.018, 10.885], [-2.91, -8.214, 10.883], [-4.074, -0.405, 11.811], [-4.06, -5.608, 11.814], [-0.238, -2.185, 11.809], [-0.241, -7.386, 11.816], [-5.328, -2.992, 12.704], [-5.363, -8.188, 12.697], [-1.516, -4.784, 12.708], [-1.526, -10.009, 12.701], [-6.517, -0.36, 13.63], [-6.51, -5.534, 13.601], [-2.669, -2.25, 13.595], [-2.682, -7.41, 13.66], [-4.576, -1.262, 13.677], [-4.596, -6.446, 13.665], [-0.761, -1.332, 13.666], [-0.745, -6.526, 13.667], [-1.957, -3.854, 14.655], [-1.947, -9.09, 14.621], [-5.78, -3.91, 14.621], [-5.8, -9.132, 14.632], [-7.678, -3.048, 14.607], [-7.688, -8.282, 14.587], [-3.842, -4.707, 14.6], [-3.85, -9.907, 14.572], [-1.21, -0.378, 15.407], [-1.124, -5.507, 15.374], [-5.022, -2.237, 15.392], [-5.099, -7.427, 15.363], [-8.893, -2.43, 17.293], [-14.084, -1.106, 17.38], [-11.035, -0.617, 17.182], [-9.481, -5.248, 17.898], [-6.737, -4.123, 17.235], [-11.57, -3.361, 17.535], [-10.213, -7.698, 16.615], [-7.213, -6.966, 17.174], [-12.229, -5.997, 17.567], [-8.289, -9.459, 17.68], [-12.753, -8.954, 17.647], [-10.505, -2.006, 19.821], [-7.79, -0.995, 19.886], [-12.644, -0.231, 19.887], [-11.225, -4.819, 20.029], [-8.385, -3.823, 19.954], [-13.346, -2.959, 19.809], [-11.886, -7.622, 19.936], [-9.101, -6.912, 19.968], [-14.061, -5.768, 19.804], [-9.959, -9.616, 19.858], [-6.92, -8.598, 19.934], [-12.176, -1.72, 22.285], [-9.389, -0.775, 22.285], [-6.602, 0.17, 22.285], [-12.873, -4.555, 22.285], [-10.086, -3.61, 22.285], [-7.298, -2.665, 22.285], [-13.569, -7.39, 22.285], [-10.782, -6.445, 22.285], [-7.995, -5.5, 22.285], [-11.479, -9.28, 22.285], [-8.692, -8.335, 22.285], [-8.924, -2.35, 24.652], [-13.802, -1.405, 24.652], [-11.015, -0.46, 24.652], [-9.621, -5.185, 24.652], [-6.834, -4.24, 24.652], [-11.711, -3.295, 24.652], [-10.318, -8.02, 24.652], [-7.531, -7.075, 24.652], [-12.408, -6.13, 24.652], [-8.228, -9.91, 24.652], [-13.105, -8.965, 24.652]]}, "work_of_adhesion_is_capped": "The calculated work to part is larger than the metal's own work of cohesion, so the work of adhesion is the latter. The work to part is the interface's, and a margin of under about 0.1 J/m² doesn't settle which would break first.", "run_times": ["search of a film's placings with PET-MAD (116 atoms): 78 s on 16 vCPUs (AMD EPYC).", "r²SCAN+rVV10 relaxation of a slab, 5 runs (44 to 116 atoms): 73 to 732 s each on 16 vCPUs (AMD EPYC, Intel Xeon)."]}